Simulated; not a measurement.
{"formula": "ScVCo2Sb2", "space_group": "Pmn2_1", "property": "magnetic ground state among collinear orders", "method": {"name": "r²SCAN", "program": "dft", "known_error": "On insulators without a U in our tests, it told rightly whether a magnet has a net moment or is an antiferromagnet in 124 of 135, missed measured ordered moments by 0.4 μB on average, and gave an order to 9 of 22 that really have none. Its competing phases and elements may have used one too. Put on one zero, their energies agreed within 0.13 meV per atom in nine of ten, but about one magnetic run in fifty ended in another state."}, "notes": ["The values leave out spin–orbit coupling."], "caution": "Some of these results are doubtful; see the notes after them.", "values": {"magnetic_order": "none", "kind_of_order_is_decided_in_this_method": true, "net_moment_μB_per_formula_unit": 0.0}, "structure": {"cell": {"a": 4.186, "b": 8.305, "c": 5.901}, "sites": [["Sc", "2a", 0, 0.1247, 0], ["V", "2a", 0, 0.6245, 0.0271], ["Co", "2a", 0, 0.3886, 0.2783], ["Co", "2a", 0, 0.8507, 0.2396], ["Sb", "2a", 0, 0.1278, 0.4988], ["Sb", "2a", 0, 0.6227, 0.5309]], "relaxed_in": "r²SCAN", "starting_structure": "a calculated one from the Open Quantum Materials Database"}, "ground_state": {"method": "r²SCAN", "program": "dft", "energy_above_hull_meV_per_atom": 0}, "notes_on_the_results": {"notes": ["No moments survive from a start with parallel spins.", "Without spin–orbit coupling, a narrow gap in r²SCAN of a compound of Sb, Te, Hg or Tl can be too wide as well as too narrow."]}}